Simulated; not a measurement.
{"formula": "RbCdMnCl5", "space_group": "C2/c", "property": "orbital make-up of the electronic states", "method": {"name": "r²SCAN+U+rVV10 (U = 1.7 eV on Mn), with Löwdin's projections of the states", "program": "our DFT code", "known_error": "In our tests on eleven compounds of Cr to Ni, VASP's U, which acts on other orbitals than our DFT code's, gave the d states 1 to 9 points more of the valence edge, in one made the lowest empty state another band's, and moved the d states' centre up by up to 0.4 eV and the anion's p down by up to 0.6 in the five where those were compared, while another choice of orbitals often changes a share by 10 to 60% of itself."}, "notes": ["Our DFT code projects the states on free atoms' orbitals, made orthogonal by Löwdin's method, and our own script averages over energy, so counts and shares are approximate.", "A shell's centre is the mean energy of the middle 80% of its filled states, over all its element's atoms, and its marks are the means around their 10% and 90% points. Its count includes its share of the bonds, so a formally empty shell has one too.", "In our tests against measurement (in arXiv:1505.05245 and arXiv:2007.11150), r²SCAN put the d states of Zn and Cd 1.6 to 3.2 eV too high.", "Energies are from the valence-band top, and states are counted down to −12 eV, or −17 for Rb 4p, Cd 4d and Cl 3p. A shell may have gaps between its marks, so its centre is a mean and needn't be a level. Weight in a distant band can pull a mark far out, and the centre too.", "The U lowers the filled states of the shell that it acts on and raises the empty ones, so these figures depend on its size.", "The shares of the highest filled and the lowest empty state are means over any states that are degenerate with them. Those within 0.3 eV can differ, since a flatter band nearby can outweigh that state.", "These states are calculated without spin–orbit coupling, which would split Rb 4p.", "The remaining notes are on the crystal's structure and ground state.", "In our tests on five chlorides and bromides, the gap in r²SCAN with a U was up to 1.5 eV too narrow.", "r²SCAN+U+rVV10 can choose the wrong magnetic order, or give one to a crystal that really has none."], "caution": "Some of these results are doubtful; see the notes after them.", "structure": {"cell": {"a": 8.716, "b": 11.975, "c": 9.292, "beta": 111.07}, "sites": [["Rb", "4e", 0, 0.3485, 0.25], ["Cd", "4a", 0, 0, 0], ["Mn", "4e", 0, 0.6856, 0.25], ["Cl", "4e", 0, 0.0794, 0.25], ["Cl", "8f", 0.1154, 0.2022, 0.606], ["Cl", "8f", 0.1864, 0.4281, 0.9466]], "relaxed_in": "r²SCAN+U+rVV10 (U = 1.7 eV on Mn)", "starting_structure": "a calculated one from the Alexandria database"}, "values": {"filled_shells": {"Rb 4p": {"electrons_per_atom": 6.0, "centre_eV": -8.72, "lower_mark_eV": -8.8, "upper_mark_eV": -8.7}, "Cd 4d": {"electrons_per_atom": 10.0, "centre_eV": -6.84, "lower_mark_eV": -7.1, "upper_mark_eV": -6.3}, "Mn 3d": {"electrons_per_atom": 5.2, "centre_eV": -2.35, "lower_mark_eV": -3.6, "upper_mark_eV": -0.3}, "Cl 3p": {"electrons_per_atom": 5.7, "centre_eV": -1.74, "lower_mark_eV": -3.5, "upper_mark_eV": -0.6}}, "shares_within_0.3_eV_of_the_valence_band_top_percent": {"Cl 3p": 68, "Mn 3d": 29, "Cd 4d": 1, "the rest": 2}, "shares_within_0.3_eV_of_the_conduction_band_bottom_percent": {"Cl 3p": 12, "Mn 3d": 8, "the rest": 80}, "shares_of_the_highest_filled_state_percent": {"Cl 3p": 68, "Mn 3d": 28, "Cd 4d": 2, "the rest": 1}, "shares_of_the_lowest_empty_state_percent": {"Cl 3p": 9, "Mn 3d": 3, "the rest": 88}}, "ground_state": {"method": "r²SCAN+U+rVV10", "program": "our DFT code", "energy_above_hull_meV_per_atom": 52, "magnetic_order": "antiferromagnetic"}, "notes_on_the_results": {"notes": ["The highest energy at which Rb 4p holds most of the states is −8.65 eV, and the next band begins 1.20 eV above that.", "The rest of the states lies in shells that aren't named, such as most elements' outer s, or in no orbital, as between the atoms. At the conduction-band bottom it is so large that the named shells are a poor description. Most metals' empty p shells aren't projected on, so their neighbours' counts and shares take in part of that weight."]}, "run_times": {"this_property": ["Our DFT code, r²SCAN+U+rVV10 single point with density of states (32 atoms, 3×3×3 k-mesh, 245-point k-mesh for the density of states, spin-polarised): 3.9 min on 16 vCPUs (Intel Xeon)."]}}